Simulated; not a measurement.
{"formula": "CuAlGeSe4", "space_group": "I-4", "property": "surface energy and band edges", "of": {"face": "(0 0 1)", "terminations": ["half a plane of Al, with 2 Se at 1.28 Å beneath it as cut", "half a plane of Al, with 2 Se at 1.28 Å beneath it as cut"]}, "method": {"name": "r²SCAN on a slab, with HSE06 for the band edges that are marked so", "program": "dft", "known_error": "In our tests on ten faces, ionisation energies were on average 0.4 eV off in HSE06 and 0.8 in r²SCAN, and up to 1.1 and 1.7 too low (MgO), and seven faces' affinities 0.3 and 0.4 eV off on average, and up to 0.9 and 1.2; the surface energy is untested."}, "notes": ["The band edges are the crystal's own, and leave out the face's states in the gap, which either side may hold.", "The cut leaves half of one plane on each side, and a face that ends in a whole plane can have very different values.", "The cut breaks 6.5 Al–Se (2.41 Å) bonds per nm², for the two new faces together.", "The slab's two sides end in the same planes, but their atoms may lie differently, so its energy and stress are their means, and any pair of numbers has one for each.", "The slab is bare and stoichiometric. A learned potential (PET-OMat) chose its cut and starting positions, from which r²SCAN relaxed it, with its middle held. A reconstruction may have been missed.", "The remaining notes are on the crystal's structure and ground state.", "r²SCAN puts Cu's and Ag's filled d levels too high, so such a compound's gap is typically 0.6 to 1.1 eV too narrow, and can close."], "caution": "Some of these results are doubtful; see the notes after them.", "structure": {"cell": {"a": 5.526, "c": 10.735}, "sites": [["Cu", "2a", 0, 0, 0], ["Al", "2c", 0, 0.5, 0.25], ["Ge", "2b", 0, 0, 0.5], ["Se", "8g", 0.2359, 0.2582, 0.6312]], "relaxed_in": "r²SCAN", "starting_structure": "a calculated one from the Materials Project", "slab": {"atoms": 56, "thickness_A": 21.5, "surface_cell": {"a": 5.53, "b": 11.05, "gamma": 90.0}}}, "values": {"mean_surface_energy_J_per_m2": 0.66, "ionisation_energy_eV": [5.72, 6.29], "electron_affinity_eV": [4.38, 4.95], "ionisation_energy_hse06_eV": [6.2, 6.85], "electron_affinity_hse06_eV": [4.14, 4.8], "filled_surface_states_above_valence_top_eV": 0.63, "mean_tensile_surface_stress_averaged_over_directions_N_per_m": -0.3, "outer_atoms_move_out_from_slab_middle_A": [{"Al": -1.98}, {"Al": -2.48}]}, "ground_state": {"method": "r²SCAN", "program": "dft", "energy_above_hull_meV_per_atom": 0, "magnetic_order": "none"}, "notes_on_the_results": {"notes": ["Relaxing forms new Cu–Se bonds of 2.23 Å.", "It moves Cu atoms by up to 3.0 Å, so the values are of a face that has rearranged, and may no longer end as it was cut.", "Another cut of this face, which the learned potential puts about as low or lower, wasn't calculated to the end or failed a check."]}, "run_times": {"this_property": ["The learned potential PET-OMat, first guess at the structure, which DFT may not use (7 atoms): 11 s on 4 vCPUs (AMD EPYC).", "The learned potential PET-OMat, screening and relaxations of candidate slabs, 4 runs (at most 128 atoms): from 73 s (1 face) to 7.3 min (14 faces) on 16 vCPUs, summing to 12 min.", "r²SCAN single point, 35 runs: from 17 s (42 atoms, 6 k-points, cell with vacuum) to 7.2 min (84 atoms, 35 k-points, cell with vacuum) on 16 vCPUs (AMD EPYC), summing to 56 min.", "r²SCAN single point, 7 runs: from 12 s (7 atoms, 112 k-points) to 26 s (14 atoms, 56 k-points) on 4 vCPUs (AMD EPYC), summing to 2.1 min.", "r²SCAN relaxation in a fixed cell, 7 runs (cell with vacuum): from 71 s (42 atoms, 6 k-points, 13 steps) to 4.2 min (84 atoms, 20 k-points, 5 steps) on 16 vCPUs (AMD EPYC), summing to 16 min.", "r²SCAN single point with band energies, 2 runs (cell with vacuum): 2.9 min (56 atoms, 18 k-points, bands at 22 k-points) and 4.5 min (84 atoms, 15 k-points, bands at 17 k-points) on 16 vCPUs (AMD EPYC).", "r²SCAN single point with band energies, 2 runs (7 atoms, bands at 1 k-point): 7 s (4×4×4 k-mesh) and 9 s (5×5×5 k-mesh) on 4 vCPUs (AMD EPYC).", "HSE06 single point with band energies (7 atoms, 5×5×5 k-mesh, bands at 4 k-points): 32 s on 16 vCPUs (AMD EPYC).", "HSE06 single point, 3 runs (6 k-points, cell with vacuum): from 2.8 min (42 atoms) to 8.7 min (56 atoms) on 16 vCPUs (AMD EPYC), summing to 19 min.", "Together these used 30 vCPU-hours.", "These runs were for 9 cuts of its faces together."]}}